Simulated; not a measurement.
{"formula": "Nb2V4Mo3", "space_group": "C2/m", "property": "magnetic ground state among collinear orders", "method": {"name": "r²SCAN", "program": "dft", "known_error": "On metals of V to Ni other than oxides and halides in our tests, it told rightly whether a magnet has a net moment or is an antiferromagnet in 82 of 96, made strong magnets' net moments 14% too large on average, and gave moments to 13 of 22 that have no magnetic order. Its competing phases and elements may have used any of our builds. Put on one zero, their energies agreed within 0.13 meV per atom in nine of ten, but about one magnetic run in fifty ended in another state."}, "notes": ["The moments are spins alone, and a site's is that within a sphere whose radius is about 0.4 of its atom's shortest bond.", "A label such as V1 counts that element's sites, in the structure's order.", "Moments that are too large can reverse the polarisation's sign, as they do in iron.", "In our tests r²SCAN made most magnetic metals' net moments too large, a few by over half. A weak moment can be several times too large, and even a large one may not be real."], "caution": "Some of these results are doubtful; see the notes after them.", "structure": {"cell": {"a": 9.328, "b": 4.393, "c": 8.063, "beta": 124.51}, "sites": [["Nb", "4i", 0.4476, 0, 0.7793], ["V", "4i", 0.1136, 0, 0.4512], ["V", "4i", 0.2131, 0, 0.882], ["Mo", "2a", 0, 0, 0], ["Mo", "4i", 0.3326, 0, 0.334]], "relaxed_in": "r²SCAN", "starting_structure": "a calculated one from the Alexandria database"}, "values": {"magnetic_order": "ferromagnetic", "kind_of_order_is_decided_in_this_method": false, "net_moment_μB_per_formula_unit": 1.59, "magnetisation_T": 0.14, "site_moments_μB": {"V1": 0.39, "V2": 0.4, "Mo1": -0.04, "Mo2": -0.11}, "spin_polarisation_at_fermi_level_percent": -31, "list_of_orders": [{"order": "parallel spins", "energy_meV_per_magnetic_atom": 0}, {"order": "spins opposed in none of the V1–V1 pairs at 2.65 Å, none of the V1–V2 pairs at 2.69 Å and all of the V2–V2 pairs at 2.73 Å", "energy_meV_per_magnetic_atom": 2.6}, {"order": "spins opposed in all of the V1–V1 pairs at 2.65 Å, all of the V1–V2 pairs at 2.69 Å and all of the V2–V2 pairs at 2.73 Å", "energy_meV_per_magnetic_atom": 2.9}]}, "ground_state": {"method": "r²SCAN", "program": "dft", "energy_above_hull_meV_per_atom": 64}, "notes_on_the_results": {"notes": ["By their coarse meshes of k-points, the list's energies can be several meV off.", "The polarisation is averaged over about 0.1 eV, and is negative since it favours the minority spin.", "The magnetic order is undecided, since the lowest states are too close to rank with confidence. One of them has opposed spins and no net moment, and the values are for another. DFT often gives a metal weak moments that the real one lacks, so this one's may not be real.", "This is the lowest state found from 27 collinear starts. The list's distances and energies, per V, are from rougher runs with fewer k-points, on the structure relaxed from parallel spins. With the two compared states relaxed and with the full k-points, the best other state lies 0.1 meV per V higher. The list leaves out further states, from +3.6 up."]}}